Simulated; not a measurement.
{"formula": "Zn3MnO4", "space_group": "Pmn2_1", "property": "piezoelectric response", "method": {"name": "r²SCAN+U (U = 1.7 eV on Mn), from the Berry phases and stresses of strained cells, the Born charges and the vibrations at Γ, at 0 K, with those charges from Berry phases, and with the electronic permittivity in HSE06, in its magnetic order", "program": "dft", "known_error": "In our tests of r²SCAN on three crystals like wurtzite, d₃₃ was 2 to 20% from the measured one, and a soft crystal's coefficients, or those whose electrons' and atoms' parts largely cancel, can be much further off; none of those tests was on a magnet."}, "notes": ["Perturbation theory here doesn't take r²SCAN with spin, so the electronic permittivity, on which k² and g rest in part, is HSE06's. In our tests HSE06's electronic permittivity was 5% below the measured one in MnO, and 7 to 25% below PBEsol+U's in four oxides.", "The coefficients are the independent ones of one domain, in Voigt's notation, with x along a and y in the plane of a and b. e is for a held strain, and d for a free crystal. Both change sign in the inverted crystal.", "The remaining notes are on the crystal's structure and ground state.", "In our tests on oxides of divalent Mn or Ni, the gap in r²SCAN with a U was mostly too narrow, by up to 1.8 eV.", "r²SCAN+U can choose the wrong magnetic order, or give one to a crystal that really has none."], "caution": "The crystal's structure or ground state is in some doubt; see the notes after the results.", "values": {"largest_longitudinal_e_C_per_m2": 1.26, "largest_longitudinal_d_pC_per_N": 14.1, "largest_shear_d_pC_per_N": 19.5, "size_of_hydrostatic_d_pC_per_N": 0.1, "largest_longitudinal_g_mV_m_per_N": 131, "largest_thickness_coupling_k2_percent": 9.0, "largest_shear_thickness_coupling_k2_percent": 17.1, "largest_clamped_film_e31f_C_per_m2": 1.34, "largest_harvesting_figure_GPa": 20.2, "e_C_per_m2": {"e15": 0.49, "e24": 0.49, "e31": 0.62, "e32": 0.63, "e33": -1.26}, "d_pC_per_N": {"d15": 14.4, "d24": 14.5, "d31": 6.9, "d32": 7.1, "d33": -14.1}, "elastic_constants_GPa": {"C11": 193, "C12": 123, "C13": 112, "C22": 193, "C23": 112, "C33": 201, "C44": 33.7, "C55": 33.8, "C66": 34.6}}, "structure": {"cell": {"a": 6.547, "b": 5.672, "c": 5.264}, "sites": [["Zn", "2a", 0, 0.1719, 0], ["Zn", "4b", 0.2494, 0.665, 0.0007], ["Mn", "2a", 0, 0.8353, 0.5005], ["O", "2a", 0, 0.1793, 0.6243], ["O", "2a", 0, 0.8371, 0.1067], ["O", "4b", 0.2434, 0.3379, 0.1253]], "relaxed_in": "r²SCAN+U (U = 1.7 eV on Mn)", "starting_structure": "a calculated one from the Alexandria database"}, "ground_state": {"method": "r²SCAN+U", "program": "dft", "energy_above_hull_meV_per_atom": 12, "magnetic_order": "ferromagnetic", "kind_of_order_is_decided_in_this_method": false}, "notes_on_the_results": {"notes": ["The longitudinal e is largest in size along c, at −1.26 C/m². Of that, +0.69 comes from the electrons with the atoms held, and −1.95 from the atoms' shifts, which follow the vibration at 371 cm⁻¹ (80% O and 13% Zn, by kinetic energy).", "A plate's most nearly longitudinal thickness vibration has a coupling k² of up to 9.0%, with the plate's normal along c. Along it, the static permittivity with the cell held is 9.1, and the stiffness against stretching is 201 GPa. A shear thickness vibration's k² is up to 17.1%, with the normal along (x, y, z) = (0.00, 0.54, 0.84). Its motion is along (x, y, z) = (0.00, 0.87, −0.49), with an e of 0.81 C/m² in size and a stiffness at zero field of 40.9 GPa. The static permittivity along that normal is 8.9.", "In a film that its substrate holds in the plane, the transverse coefficient e₃₁,f, which is the charge on its faces for a stretch in the plane, is up to 1.34 C/m² in size, with the film's normal along c. With that normal, e₃₁,f is +1.34 C/m² for a stretch along (x, y, z) = (0.00, 1.00, 0.00), against +1.33 for one across that. Of the +1.34, −0.73 comes from the electrons with the atoms held, and +2.07 from the atoms' shifts, to which the vibration at 371 cm⁻¹ (80% O and 13% Zn, by kinetic energy) gives +2.03. The harvesting figure e₃₁,f²/ε is up to 20.2 GPa, with the normal along c, where the film's relative permittivity is 10.0.", "In size, the largest longitudinal d is 14.1 pC/N, along c. The largest voltage coefficient g of a plate with electrodes on its faces, which is d over the free crystal's permittivity, both along its normal, is 131 mV m/N, along c. The largest shear coefficient of any cut is 19.5 pC/N in size, with the field along (x, y, z) = (0.00, 0.52, 0.86), and the shear in a plane that contains the field. The hydrostatic coefficient, which is the polarisation that an equal pressure on all sides gives, is 0.1 pC/N in size. For a field along the polar axis, in whichever sense gives the larger result, the least of the three principal strain coefficients is −7.1 pC/N.", "A comparison in PBEsol, with a U of 3.9 eV on Mn, on the crystal relaxed again, gave no result. In PBEsol+U the least direct gap is only 0.25 eV, under our limit of 0.3 eV, below which the response to a field may not be converged. That relaxation, and any run in PBEsol with phonons or Berry phases, count in this record's times, but not in its values.", "The remaining notes are on the crystal's structure and ground state.", "The magnetic order is undecided, since the lowest states are too close to rank with confidence.", "The gap depends on the order: in r²SCAN+U and on the same k-points, another state, with opposed spins and no net moment, has a gap that is 0.39 eV wider."]}, "run_times": {"this_property": ["r²SCAN+U finite-difference Γ-point phonons with their ground state (16 atoms, 200 k-points, spin-polarised): 5.2 min on 16 vCPUs (AMD EPYC).", "r²SCAN+U single point with Berry-phase polarisation, 36 runs (16 atoms, spin-polarised): from 15 s to 87 s (both of those: 294 k-points) on 16 vCPUs, summing to 30 min.", "HSE06 single point (16 atoms, 48 k-points, spin-polarised): 37 s on 16 vCPUs (AMD EPYC).", "HSE06 DFPT permittivity and Born charges with their ground state (16 atoms, 48 k-points, 384-point k-mesh for the field's response in a reduced basis, 18-point k-mesh for the exact exchange in that response, spin-polarised): 71 min on 32 vCPUs (Intel Xeon).", "PBEsol+U single point, 6 runs (16 atoms, spin-polarised): from 14 s (36 k-points, light settings) to 67 s (256 k-points) on 4 vCPUs (Intel Xeon), summing to 3.3 min.", "PBEsol+U search for the lowest filling of the orbitals, 2 runs (16 atoms, 3×3×3 k-mesh, spin-polarised, light settings): 16 to 89 s each on 4 vCPUs (Intel Xeon).", "PBEsol+U relaxation (16 atoms, 96 k-points, spin-polarised, 5 steps): 16 s on 16 vCPUs (AMD EPYC).", "PBEsol+U single point with band energies (16 atoms, 200 k-points, bands at 138 k-points, spin-polarised): 22 s on 16 vCPUs (AMD EPYC).", "PBEsol+U single point with band energies, 2 runs (16 atoms, 200 k-points, spin-polarised): 41 s (bands at 4 k-points) and 62 s (bands at 12 k-points) on 4 vCPUs (Intel Xeon).", "Together these used 48 vCPU-hours."]}}